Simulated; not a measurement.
{"material": "amorphous Si₀.₇Hf₀.₃O₂ on Ga₂AsP", "family": "amorphous insulators on silicon, germanium and other cubic channels", "design": {"channel": "Ga2AsP", "host": "Si", "guest": "Hf", "share": 0.3, "nitrogen": 0}, "what": "one cell of amorphous Si₀.₇Hf₀.₃O₂", "formula": "Hf11O74Si26", "method": "Quenched from the melt with the learned potential PET-MAD, which also gave the vibrations, and relaxed with its cell in r²SCAN (our DFT code). The gap with vibrations is from one snapshot, so its difference from the gap at rest is noisy. A gap is at Γ. It passes over one filled level for every 20 anions, and up to as many empty ones that are spread over fewer than ten atoms. The optical permittivity is from r²SCAN in VASP.", "check_against_measurements": {"summary": "This method failed its check, against internal photoemission from one group on 12 channels and photoemission from seven groups on silicon. Between channels, a change in the insulator's conduction edge over the channel's valence edge was 0.68 eV off (root mean square), where 0.5 was allowed and predicting no change gives 0.70. A change of insulator was 0.69 eV off for electrons, against 0.64, and 0.87 for holes, against 0.92. Without silica, both were about twice as far off as predicting no change. Against internal photoemission, the conduction edges of insulators other than silica lay 0.5 eV too low on silicon, on average, and 0.5 eV too high on germanium. Barriers for holes were 0.7 eV too high on average, and Al₂O₃'s and HfO₂'s on silicon 0.9 to 2.3 eV too high. Nine of the alloy channels weren't compared, SiGe among them. The channel's gap, which the barrier for electrons subtracts, is unchecked, as are the density, the permittivity and the bonds.", "properties": {}}, "caveats": ["By our own rule, a cell is partly crystallised if its cations' strongest Bragg peak is over half a perfect crystal's. Glassy ones have 0.15 to 0.4 of it, and some lie between.", "The hybrid's gaps of these glasses can miss those of real films by about 2 eV either way. Silica's is 9.9 eV against a measured 8.9 (Afanas'ev and Stesmans, 2000)."], "quench_ps": 13.8, "partly_crystallised": false, "density_g_cm3": 3.746, "optical_permittivity_zz": 2.486, "gap_ev": {"r2scan": 5.499, "hse06": 6.59, "dielectric_dependent_pbe0": 8.875, "dielectric_dependent_pbe0_with_vibrations": 8.562}, "cations": {"Hf": {"anions_around": 5.545, "median_bond_angstrom": 2.043}, "Si": {"anions_around": 4.0, "median_bond_angstrom": 1.621}}, "largest_force_left_ev_angstrom": 0.022, "structure_from_learned_potential": {"lattice_angstrom": [[11.904, 0.0, 0.0], [0.0, 11.904, 0.0], [0.0, 0.0, 11.904]], "sites_fractional": [["O", 0.7017, 0.6278, 0.9216], ["O", 0.2287, 0.8433, 0.0086], ["O", 0.9426, 0.8025, 0.0608], ["Si", 0.4022, 0.5424, 0.2824], ["O", 0.7147, 0.1574, 0.1875], ["Si", 0.3296, 0.9285, 0.0382], ["Si", 0.4884, 0.2221, 0.0911], ["O", 0.8259, 0.8654, 0.8648], ["O", 0.631, 0.138, 0.3894], ["O", 0.5247, 0.2134, 0.6113], ["O", 0.7304, 0.389, 0.963], ["O", 0.1735, 0.3132, 0.5038], ["O", 0.0089, 0.963, 0.9205], ["O", 0.6395, 0.5621, 0.6515], ["O", 0.1315, 0.5432, 0.4142], ["Si", 0.9094, 0.6659, 0.6031], ["Hf", 0.8876, 0.0825, 0.6307], ["Si", 0.3552, 0.9608, 0.7889], ["O", 0.8436, 0.5526, 0.5603], ["Si", 0.2631, 0.1597, 0.1534], ["O", 0.0289, 0.622, 0.6457], ["Hf", 0.1771, 0.7353, 0.8969], ["Hf", 0.1, 0.0496, 0.7797], ["Si", 0.3028, 0.5796, 0.7162], ["O", 0.1637, 0.8089, 0.4348], ["O", 0.5431, 0.4564, 0.8601], ["O", 0.222, 0.9318, 0.783], ["O", 0.4208, 0.4297, 0.5253], ["Si", 0.4401, 0.7645, 0.205], ["O", 0.4211, 0.8532, 0.1057], ["O", 0.9262, 0.1066, 0.7905], ["O", 0.1478, 0.3661, 0.9551], ["Hf", 0.4928, 0.5767, 0.5321], ["O", 0.8563, 0.003, 0.464], ["O", 0.3835, 0.0749, 0.7157], ["O", 0.8, 0.8088, 0.2205], ["Si", 0.4614, 0.8588, 0.5937], ["O", 0.1779, 0.5864, 0.9639], ["Hf", 0.2665, 0.4399, 0.4522], ["O", 0.3937, 0.6372, 0.1835], ["O", 0.1331, 0.1073, 0.4528], ["Hf", 0.7124, 0.5279, 0.0505], ["O", 0.7278, 0.1494, 0.6053], ["O", 0.2495, 0.6971, 0.7543], ["O", 0.7376, 0.5286, 0.2198], ["Si", 0.4667, 0.5175, 0.9654], ["Si", 0.289, 0.8601, 0.4038], ["Hf", 0.6861, 0.0122, 0.4823], ["Hf", 0.5862, 0.6444, 0.8008], ["O", 0.6604, 0.9001, 0.3675], ["O", 0.2673, 0.4752, 0.7952], ["O", 0.1498, 0.1614, 0.6686], ["Si", 0.6731, 0.8515, 0.2412], ["O", 0.521, 0.9896, 0.566], ["Si", 0.6422, 0.2228, 0.2834], ["Si", 0.658, 0.472, 0.3129], ["O", 0.5532, 0.5108, 0.0694], ["O", 0.7629, 0.9435, 0.6553], ["O", 0.7073, 0.3637, 0.5881], ["O", 0.1433, 0.2082, 0.1158], ["O", 0.5402, 0.2829, 0.982], ["O", 0.3734, 0.8053, 0.316], ["O", 0.5297, 0.0938, 0.0791], ["O", 0.6517, 0.2757, 0.7818], ["Si", 0.7222, 0.4961, 0.5668], ["Hf", 0.9979, 0.9084, 0.45], ["O", 0.2831, 0.0302, 0.1159], ["O", 0.3122, 0.4426, 0.2896], ["O", 0.4368, 0.5969, 0.6948], ["O", 0.9651, 0.2353, 0.9972], ["O", 0.2762, 0.1812, 0.2885], ["Si", 0.651, 0.2534, 0.647], ["O", 0.0168, 0.9706, 0.6171], ["Hf", 0.1305, 0.6587, 0.5191], ["Si", 0.9088, 0.8808, 0.1717], ["O", 0.387, 0.9723, 0.9204], ["O", 0.2534, 0.5624, 0.5889], ["O", 0.0192, 0.7525, 0.8613], ["O", 0.2665, 0.9804, 0.3507], ["O", 0.5278, 0.7526, 0.5507], ["O", 0.3851, 0.6073, 0.4041], ["O", 0.988, 0.8924, 0.2834], ["Si", 0.1011, 0.2431, 0.9904], ["O", 0.9557, 0.7494, 0.4985], ["O", 0.1455, 0.1499, 0.9022], ["Si", 0.2595, 0.1053, 0.3989], ["O", 0.8911, 0.0029, 0.1142], ["Si", 0.4416, 0.1075, 0.5974], ["O", 0.3517, 0.4539, 0.9937], ["O", 0.7287, 0.0899, 0.978], ["O", 0.5755, 0.7562, 0.2265], ["O", 0.6941, 0.3414, 0.3277], ["O", 0.3555, 0.1286, 0.4946], ["Si", 0.9454, 0.8416, 0.9291], ["Si", 0.6213, 0.3451, 0.8943], ["Si", 0.2315, 0.4675, 0.9288], ["Si", 0.1036, 0.2062, 0.5494], ["O", 0.529, 0.262, 0.2158], ["Hf", 0.8941, 0.0901, 0.9678], ["O", 0.3552, 0.2339, 0.0872], ["O", 0.6578, 0.5259, 0.4457], ["O", 0.343, 0.8696, 0.5277], ["O", 0.9684, 0.2098, 0.5574], ["O", 0.4295, 0.8643, 0.7261], ["O", 0.8318, 0.7338, 0.6876], ["Si", 0.6633, 0.0682, 0.0946], ["O", 0.6393, 0.7958, 0.7688], ["O", 0.4571, 0.6421, 0.913], ["Si", 0.7644, 0.8397, 0.7437], ["O", 0.6574, 0.9432, 0.1435], ["O", 0.528, 0.4916, 0.2872]]}, "structure_after_r2scan": {"lattice_angstrom": [[12.269, -0.406, 0.158], [-0.406, 12.083, -0.078], [0.158, -0.078, 11.61]], "sites_fractional": [["O", 0.6995, 0.6431, 0.9165], ["O", 0.2125, 0.835, 0.0165], ["O", 0.9292, 0.7948, 0.0614], ["Si", 0.4128, 0.5395, 0.2789], ["O", 0.7163, 0.1638, 0.1741], ["Si", 0.3182, 0.9187, 0.0404], ["Si", 0.4985, 0.2091, 0.0866], ["O", 0.8288, 0.8623, 0.8645], ["O", 0.6498, 0.1375, 0.3893], ["O", 0.5413, 0.2106, 0.6053], ["O", 0.7332, 0.4133, 0.952], ["O", 0.175, 0.3155, 0.5018], ["O", 0.0107, 0.9529, 0.9167], ["O", 0.6317, 0.5622, 0.6514], ["O", 0.1274, 0.5567, 0.4228], ["Si", 0.8964, 0.6727, 0.6009], ["Hf", 0.8907, 0.0847, 0.6348], ["Si", 0.3509, 0.9619, 0.7839], ["O", 0.8291, 0.5627, 0.5501], ["Si", 0.2745, 0.1504, 0.1525], ["O", 0.0077, 0.6298, 0.6489], ["Hf", 0.1559, 0.7137, 0.9215], ["Hf", 0.1034, 0.0438, 0.7736], ["Si", 0.3016, 0.5963, 0.7251], ["O", 0.1563, 0.8221, 0.4422], ["O", 0.5415, 0.4544, 0.8574], ["O", 0.2223, 0.9399, 0.762], ["O", 0.3977, 0.4565, 0.535], ["Si", 0.424, 0.7575, 0.199], ["O", 0.4073, 0.8438, 0.0975], ["O", 0.9377, 0.1058, 0.7937], ["O", 0.1599, 0.3524, 0.9542], ["Hf", 0.4969, 0.5899, 0.5346], ["O", 0.8588, 0.0014, 0.4652], ["O", 0.3956, 0.078, 0.7204], ["O", 0.7772, 0.8076, 0.2145], ["Si", 0.4628, 0.8596, 0.5889], ["O", 0.1756, 0.5681, 0.984], ["Hf", 0.252, 0.456, 0.4622], ["O", 0.4007, 0.6251, 0.1718], ["O", 0.1501, 0.1028, 0.4515], ["Hf", 0.7141, 0.5461, 0.0463], ["O", 0.7412, 0.1571, 0.6106], ["O", 0.2482, 0.7015, 0.7857], ["O", 0.7274, 0.5379, 0.2203], ["Si", 0.4707, 0.5142, 0.9675], ["Si", 0.2839, 0.8555, 0.4008], ["Hf", 0.6935, 0.0157, 0.4844], ["Hf", 0.5843, 0.6531, 0.802], ["O", 0.658, 0.9047, 0.3703], ["O", 0.2682, 0.4851, 0.798], ["O", 0.156, 0.1634, 0.6684], ["Si", 0.6594, 0.8579, 0.2394], ["O", 0.5202, 0.9915, 0.559], ["Si", 0.6463, 0.2178, 0.2793], ["Si", 0.6468, 0.4672, 0.3061], ["O", 0.5603, 0.5142, 0.0666], ["O", 0.7632, 0.9501, 0.6606], ["O", 0.709, 0.3689, 0.5843], ["O", 0.1619, 0.201, 0.1212], ["O", 0.5554, 0.292, 0.9931], ["O", 0.331, 0.7841, 0.297], ["O", 0.5428, 0.0903, 0.0524], ["O", 0.6551, 0.2816, 0.7831], ["Si", 0.7112, 0.4993, 0.5621], ["Hf", 0.9938, 0.9107, 0.4501], ["O", 0.2807, 0.0191, 0.123], ["O", 0.3072, 0.4562, 0.3013], ["O", 0.4313, 0.6196, 0.6982], ["O", 0.982, 0.2208, 0.0136], ["O", 0.2934, 0.1769, 0.2886], ["Si", 0.6623, 0.2549, 0.6464], ["O", 0.0124, 0.9731, 0.6197], ["Hf", 0.1205, 0.6714, 0.5297], ["Si", 0.8938, 0.8731, 0.1727], ["O", 0.3713, 0.9667, 0.9201], ["O", 0.2434, 0.5897, 0.5984], ["O", 0.009, 0.7378, 0.8667], ["O", 0.2933, 0.9797, 0.3582], ["O", 0.5386, 0.7629, 0.5553], ["O", 0.4278, 0.623, 0.3897], ["O", 0.9729, 0.8812, 0.2831], ["Si", 0.1138, 0.231, 0.997], ["O", 0.9509, 0.755, 0.4983], ["O", 0.149, 0.1377, 0.9056], ["Si", 0.2765, 0.1032, 0.4019], ["O", 0.8878, 0.9939, 0.1175], ["Si", 0.4521, 0.1076, 0.5971], ["O", 0.3545, 0.4503, 0.996], ["O", 0.7453, 0.0808, 0.9681], ["O", 0.5531, 0.7715, 0.2299], ["O", 0.688, 0.3432, 0.3173], ["O", 0.3659, 0.1336, 0.5004], ["Si", 0.9416, 0.8334, 0.9264], ["Si", 0.6244, 0.3568, 0.8936], ["Si", 0.2374, 0.4621, 0.9352], ["Si", 0.1137, 0.2016, 0.5465], ["O", 0.528, 0.2316, 0.2218], ["Hf", 0.9056, 0.0802, 0.9704], ["O", 0.3697, 0.2148, 0.0764], ["O", 0.644, 0.5201, 0.4424], ["O", 0.3506, 0.8453, 0.5175], ["O", 0.9824, 0.1998, 0.5507], ["O", 0.4236, 0.8688, 0.7223], ["O", 0.8159, 0.7396, 0.6813], ["Si", 0.6685, 0.0687, 0.0818], ["O", 0.635, 0.8066, 0.7759], ["O", 0.4635, 0.6376, 0.9199], ["Si", 0.76, 0.8446, 0.7457], ["O", 0.6531, 0.9506, 0.1434], ["O", 0.5201, 0.4675, 0.2756]]}, "run_times": ["r²SCAN and HSE06 on the channel's crystal in our DFT code (8 atoms): 49 s on 16 vCPUs (AMD EPYC).", "melt, quench and vibrations of the glass with PET-MAD, 6 runs (111 atoms): 2,100 to 2,562 s each on 4 vCPUs (AMD EPYC).", "r²SCAN relaxation of the glass in our DFT code, 6 runs (111 atoms): 136 to 384 s each on 16 vCPUs (AMD EPYC, Intel Xeon).", "levels of the glass in our DFT code, once with HSE06 and twice with dielectric-dependent PBE0, 6 runs (111 atoms): 381 to 595 s each on 16 vCPUs (AMD EPYC, Intel Xeon).", "melt and quench of the insulator on the channel with PET-MAD, 10 runs (232 atoms): 593 to 1,825 s each on 16 vCPUs (AMD EPYC, Intel Xeon).", "r²SCAN relaxation of the stack in our DFT code, 10 runs (232 atoms): 193 to 755 s each on 16 vCPUs (AMD EPYC, Intel Xeon)."]}